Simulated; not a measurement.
{"formula": "Na2LiAgCl4", "space_group": "Imma", "property": "spin–orbit splittings at the band edges", "method": {"name": "r²SCAN with spin–orbit coupling", "program": "dft", "known_error": "In our tests on 11 semiconductors with no atom heavier than tellurium, r²SCAN's split-off energies were typically 5% under the measured ones (in Carrier and Wei, arXiv:cond-mat/0403409), while its gaps are usually too narrow, and its spin splittings have had only one test against measurement (Sakano et al., arXiv:1205.3005)."}, "notes": ["The bands, and so the gap, were made self-consistent with spin–orbit coupling, with no atom moved.", "The crystal has an inversion, which with time reversal keeps every level twofold, so no band's spins are split.", "The remaining notes are on the crystal's structure and ground state.", "r²SCAN puts Cu's and Ag's filled d levels too high, so such a compound's gap is typically 1 to 2 eV too narrow, and can close."], "structure": {"cell": {"a": 7.741, "b": 7.81, "c": 10.988}, "sites": [["Na", "4a", 0, 0, 0], ["Na", "4c", 0.25, 0.25, 0.25], ["Li", "4d", 0.25, 0.25, 0.75], ["Ag", "4b", 0, 0, 0.5], ["Cl", "8h", 0, 0.0132, 0.7506], ["Cl", "8i", 0.2495, 0.25, 0.9921]], "relaxed_in": "r²SCAN", "starting_structure": "a calculated one from the Alexandria database"}, "values": {"r²SCAN_gap_without_the_coupling_eV": 3.66, "r²SCAN_gap_with_the_coupling_eV": 3.62, "valence_top_at": "Γ", "conduction_bottom_at": "Γ", "valence_spin_splitting_meV": 0, "valence_spin_splitting_coefficient_α_eV_Å": 0, "conduction_spin_splitting_meV": 0, "conduction_spin_splitting_coefficient_α_eV_Å": 0}, "ground_state": {"method": "r²SCAN", "program": "dft", "energy_above_hull_meV_per_atom": 19, "magnetic_order": "none"}, "notes_on_the_results": {"notes": ["Without the coupling, neither edge is a threefold level that lies clear of the other bands, so no split-off energy is given."]}, "run_times": {"this_property": ["r²SCAN+SOC single point with band energies (16 atoms, 3×3×3 k-mesh, with a search for the band edges over many further k-points): 12 s on 16 vCPUs (Intel Xeon)."]}}